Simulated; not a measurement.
{"property": "capture of carriers at a defect's level", "host": "silicon", "formula": "Si", "space_group": "Fd-3m", "defect": "S on a site of Si next to S on a site of Si", "symbol": "S_Si–S_Si", "level": "(+1/0)", "series": ["Capture at the levels of S_Si–S_Si in silicon", "Capture at the (+1/0) level of S_Si in silicon, alone and with a neighbouring defect"], "method": "Every value is calculated by DFT, and not measured, in our plane-wave PAW DFT code. Each is under its method's name: the screened hybrid HSE06; DD-r²SCAN, which is r²SCAN with a share of 1/ε∞ = 0.089 of unscreened exact exchange; the middle-range hybrid HISS; or plain r²SCAN, whose gap is too narrow. The cell has 216 sites, on r²SCAN's lattice, with a shifted 2×2×2 k-mesh and smooth cutoffs centred on 300 eV (HSE06 and HISS) and 330 eV (DD-r²SCAN and r²SCAN). Each charge's start came from a search of many sites, shapes and spins in r²SCAN and HSE06, on an earlier build. HSE06 relaxed those starts. To find two states that a downhill path joins, one charge's structure is then given the other charge and relaxed. Each method relaxed both states at those spins, and followed each along the line through the minima, with closed shells kept unpolarised. Lower electronic states were searched for at both minima's structures, and not at the other points. The points take a looser SCF tolerance than the default, which moved a test's energy by under 0.2 meV. Where the carrier leaves its orbital on the defect, the difference of the two curves is extended as a straight line. Levels have Kumagai and Oba's correction (Phys. Rev. B 89, 195205), and count from that method's own band edges. Cross-sections follow Alkauskas, Yan and Van de Walle (Phys. Rev. B 90, 075202), on each method's anharmonic curves. All take HSE06's electron–phonon coupling with the bands within 26 meV of the edge, uncorrected for the cell's charge, and a point charge's Sommerfeld factor at HSE06's harmonic mean mass. That analysis is by our own code. There is no spin–orbit coupling, dispersion term, vibrational entropy or narrowing of the gap by vibrations.", "lab_check": {"result": "This kind missed most of the marks that were set before it was compared with measurements. Only its levels passed. The figures are HSE06's, mostly for Si, Ge and GaN, and no gate oxide or silicon nitride was checked.", "levels": "Passed in HSE06 and DD-r²SCAN, and missed in the other two. 55 of 57 were found, and missed by 0.13 eV on average (10% of the gap), and by up to 0.67. DD-r²SCAN's missed by 0.13, HISS's by 0.18 and r²SCAN's by 0.28. Differences within a host missed by 0.14 eV, which is 90% of their mean size, though those over 0.2 eV had the right sign in 93% of pairs. The only three in oxides (Ga₂O₃ and ZnO) were all about 0.4 eV too shallow (34 to 71% of their depth). HSE06's gaps of GaN and AlN are 8% too narrow, and the other hybrids' 5 to 16% too wide. Oxides' gaps may be further off.", "relaxation_energies": "Missed. 20 were too large by 0.17 eV on average (53% of the measured mean), as an offset and not a factor, and the other hybrids' were larger still. In GaN about 0.07 eV of that comes from how the measured ones are defined. Changes within a host were good to 28%, and those over 0.1 eV had the right sign in 96% of pairs. Ten phonon energies were 37% too low, largely as they leave out the ions beyond the cell.", "light": "Missed. All 16 energies were too low, by 0.45 eV on average (17%; DD-r²SCAN's missed by 12% and HISS's by 11%) and by up to 1.3 in ZnO, though changes over 0.2 eV within a host all had the right sign. Ten widths in GaN were within 11% on average, but their order was unreliable.", "cross_sections": "Missed badly. 30 of 44 got a value. The 16 that release under three times their relaxation energy were off by a median factor of 10, and by up to 10⁵. The other 14 were off by a median factor of about 6,000, and by up to 10¹⁰ or more, nearly all too low, as were all 7 at attractive centres.", "barriers": "Missed. The cross-sections' own had a value for only 11, which missed by 0.02 eV on average, or as much as their size. Of the 16 classical barriers on the curves, 8 were under 0.1 eV, and the rest were 0.12 to 2.3 eV. So a high barrier or a small cross-section here doesn't show that the real capture is slow."}, "known_error": "A random sample, of 69 levels of 25 defects, was repeated in HSE06 in a cell about twice as large, at one k-point. In gaps over 2 eV the levels moved by 0.3% of the gap on average, the relaxation energies by 1.5% of their mean and the barriers by 5% of theirs. In narrower gaps those were 1.3%, 7% and 27%, the last mostly in a few cases. Cross-sections typically moved under twofold, but at worst by over 10⁵ (in Ge). By the later, fuller set of those repeats, about one in nine distances between the minima, and one in seven Huang–Rhys factors, moved by 10% or more. Searching 26 crossings in all coordinates changed their barriers by about 20% of their mean, and lowered 5 by over 0.1 eV. In a small cell, VASP's HSE06 repeated 172 sums of the two relaxation energies to 0.3% of their mean in the wider gaps, and to 0.5% in the narrower. In one more it ended in another electronic state, and was 55% higher. A barrier that rests on an extended curve is rough. Searching 61 defects again, with three times the random moves, found a lower state at 7 of their 183 stable charges (4%).", "definitions": "Q is the mass-weighted distance along the straight line from the higher charge's minimum (x = 0) to the lower's (x = 1). A charge's relaxation energy is its energy at the other's structure above its own minimum. Its phonon energy is from the cell's curvature along Q about that minimum, and its Huang–Rhys factor counts the phonons in its relaxation. A barrier on the curves is the least classical energy at which the two states meet, with the carrier at its band's edge. Tunnelling or a crossing off the line can make a real activation energy far lower, and a repulsive centre's field adds to it. Marcus's is (released − λ)²/4λ, for the mean relaxation energy λ, where the two are within twofold. A capture is inverted if it releases more than the final charge's relaxation energy. Light's energies are vertical ones, between the level and that band's edge. They're given where they lie in the gap and both charges keep the carrier on the defect, and don't show that it glows. A width is at half height, for a Gaussian. It takes one vibration along the line for all those in the cell, and so is narrower than they would give wherever soft and stiff ones both take part. A cross-section is for direct capture by many phonons alone, into one final structure, and is the coefficient over √(3kT/m), with the density-of-states mass. It leaves out capture through excited or hydrogen-like states, other vibrations, Auger capture and light, so a real one can be far larger. The carrier is taken to be in its band, though many oxides trap holes by themselves. A host's atom between the sites, with an empty site beside it, has sometimes just swung aside by about 1 Å, with its bonds whole. A small v is a vacancy.", "notes_with_values_in_HSE06_unless_they_name_another_method": ["Some of these results are doubtful; see the notes after them."], "band_gap_eV": {"HSE06": 1.14, "DD-r²SCAN": 1.15, "HISS": 1.42, "r²SCAN": 0.77}, "level_above_valence_band_eV": {"HSE06": 1.03, "DD-r²SCAN": 0.98, "HISS": 1.32, "r²SCAN": 0.68}, "distance_between_the_minima_u½Å": {"HSE06": 0.41, "DD-r²SCAN": 0.43, "HISS": 0.37, "r²SCAN": 0.39}, "longest_move_of_an_atom_Å": {"HSE06": 0.02, "DD-r²SCAN": 0.02, "HISS": 0.02, "r²SCAN": 0.02}, "states": [{"charge": 1, "net_spin_μB": 1, "structure_in_HSE06": "One S lies 0.40 Å from a 4-fold site of Si, with 3 Si at 2.30 Å. One S lies 0.40 Å from a 4-fold site of Si, with 3 Si at 2.30 Å. Those two atoms are 3.15 Å apart.", "relaxation_energy_eV": {"HSE06": 0.01, "DD-r²SCAN": 0.01, "HISS": 0.01, "r²SCAN": 0.01}, "phonon_energy_meV": {"HSE06": 26, "DD-r²SCAN": 26, "HISS": 27, "r²SCAN": 26}, "Huang_Rhys_factor": {"HSE06": 0.52, "DD-r²SCAN": 0.56, "HISS": 0.45, "r²SCAN": 0.45}}, {"charge": 0, "net_spin_μB": 0, "structure_in_HSE06": "One S lies 0.40 Å from a 4-fold site of Si, with 3 Si at 2.30 Å. One S lies 0.40 Å from a 4-fold site of Si, with 3 Si at 2.30 Å. Those two atoms are 3.16 Å apart.", "relaxation_energy_eV": {"HSE06": 0.01, "DD-r²SCAN": 0.01, "HISS": 0.01, "r²SCAN": 0.01}, "phonon_energy_meV": {"HSE06": 25, "DD-r²SCAN": 25, "HISS": 26, "r²SCAN": 25}, "Huang_Rhys_factor": {"HSE06": 0.5, "DD-r²SCAN": 0.55, "HISS": 0.43, "r²SCAN": 0.44}}], "electron_capture": {"reaction": "S_Si–S_Si(+1) + e⁻ → S_Si–S_Si(0)", "centre": "attractive", "energy_released_eV": {"HSE06": 0.11, "DD-r²SCAN": 0.17, "HISS": 0.1, "r²SCAN": 0.1}, "barrier_rests_on_an_extended_curve_in": "HSE06, DD-r²SCAN, HISS and r²SCAN", "barrier_on_the_curves_eV": {"HSE06": 0.27, "DD-r²SCAN": 0.67, "HISS": 0.24, "r²SCAN": 0.24}, "Marcus's_barrier_eV": {"HSE06": 0.17, "DD-r²SCAN": 0.42, "HISS": 0.15, "r²SCAN": 0.16}, "emitted_light_eV": {"HSE06": 0.09, "DD-r²SCAN": 0.16, "HISS": 0.08, "r²SCAN": 0.08}, "its_width_at_0_K_eV": {"HSE06": 0.04, "DD-r²SCAN": 0.04, "HISS": 0.04, "r²SCAN": 0.04}, "absorbed_light_that_frees_the_carrier_eV": {"HSE06": 0.12, "DD-r²SCAN": 0.18, "HISS": 0.11, "r²SCAN": 0.11}, "doubts_on_the_cross_section": "In HSE06 the capture releases over three times its relaxation energy, where one vibration gives far too little, and other routes usually take over. An attractive centre often captures much faster through its hydrogen-like states.", "direct_multiphonon_cross_section_at_300_K_cm²": {"HSE06": 4e-15, "DD-r²SCAN": 7.2e-17, "HISS": 5.4e-15, "r²SCAN": 5.5e-15}, "its_range_among_the_hybrids_in_decades": 1.9, "in_HSE06": {"coupling_eV_per_u½Å": 0.028, "coupling_taken_at": "S_Si–S_Si(+1)", "Sommerfeld_factor_at_300_K": 7.4, "coefficient_at_300_K_cm³_per_s": 8.3e-08, "cross_section_cm²": {"150 K": 3.5e-15, "450 K": 5e-15}, "its_activation_energy_near_300_K_eV": 0.01}}, "hole_capture": {"reaction": "S_Si–S_Si(0) + h⁺ → S_Si–S_Si(+1)", "centre": "neutral", "energy_released_eV": {"HSE06": 1.03, "DD-r²SCAN": 0.98, "HISS": 1.32, "r²SCAN": 0.68}, "barrier_on_the_curves_eV": {"HSE06": "over 2.5", "DD-r²SCAN": "over 2.5", "HISS": "over 2.5", "r²SCAN": "over 2.5"}, "Marcus's_barrier_eV": {"HSE06": "over 2.5", "DD-r²SCAN": "over 2.5", "HISS": "over 2.5", "r²SCAN": "over 2.5"}, "emitted_light_eV": {"HSE06": 1.02, "DD-r²SCAN": 0.96, "HISS": 1.31, "r²SCAN": 0.67}, "its_width_at_0_K_eV": {"HSE06": 0.04, "DD-r²SCAN": 0.05, "HISS": 0.04, "r²SCAN": 0.04}, "absorbed_light_that_frees_the_carrier_eV": {"HSE06": 1.04, "DD-r²SCAN": 0.99, "HISS": 1.33, "r²SCAN": 0.69}, "doubts_on_the_cross_section": "In HSE06 the capture releases over three times its relaxation energy, where one vibration gives far too little, and other routes usually take over.", "direct_multiphonon_cross_section_at_300_K_cm²": {"HSE06": "under 1e-24", "DD-r²SCAN": "under 1e-24", "HISS": "under 1e-24", "r²SCAN": "under 1e-24"}, "in_HSE06": {"coupling_eV_per_u½Å": 0.0051, "coupling_taken_at": "S_Si–S_Si(+1)", "Sommerfeld_factor_at_300_K": 1.0}}, "agreement_between_methods": {"the_level_lies": {"in the gap's upper half": "HSE06, DD-r²SCAN, HISS and r²SCAN"}, "the_lower_barrier_on_the_curves_is": {"the electron's": "HSE06, DD-r²SCAN, HISS and r²SCAN"}, "the_electron's_capture_is": {"inverted": "HSE06, DD-r²SCAN, HISS and r²SCAN"}, "the_hole's_capture_is": {"inverted": "HSE06, DD-r²SCAN, HISS and r²SCAN"}, "range_of_λ_among_the_hybrids_as_percent_of_its_mean": 19}, "atoms_in_HSE06": {"orbital_that_takes_the_carrier": "By Löwdin's projections at x = 0.5 and one k-point, which can make like atoms differ, it has 5% on Si1 (mostly p), 5% on Si2 (mostly p), 5% on Si6 (mostly p) and 5% on Si5 (mostly p), and 25% on the half of the atoms that is furthest from the defect.", "bonds_and_near_distances_that_change_most_Å_from_+1_to_0": ["Si8–Si2 2.360 → 2.351", "Si7–Si4 2.360 → 2.351", "Si2–Si9 2.360 → 2.351", "Si11–Si6 2.360 → 2.351", "Si1–Si12 2.360 → 2.351", "Si10–Si3 2.360 → 2.351"], "columns": "atom | place at x = 0, in Å from the defect's middle | move to x = 1, in Å | moments at x = 0 and 1, in μB", "nearest_atoms": ["S1 | 0.91 0.91 -0.91 | 0.00 0.00 0.00 | 0.03 0.00", "S2 | -0.91 -0.91 0.91 | 0.00 0.00 0.00 | 0.03 0.00", "Si1 | -2.11 -2.11 -0.63 | 0.00 0.00 -0.02 | 0.04 0.00", "Si2 | 2.12 2.12 0.63 | 0.00 0.00 0.02 | 0.04 0.00", "Si3 | 0.63 -2.12 2.11 | 0.02 0.00 0.00 | 0.04 0.00", "Si4 | -0.63 2.12 -2.12 | -0.02 0.00 0.00 | 0.04 0.00", "Si5 | -2.11 0.63 2.11 | 0.00 0.02 0.00 | 0.04 0.00", "Si6 | 2.12 -0.63 -2.12 | 0.00 -0.02 0.00 | 0.04 0.00", "Si7 | -2.00 0.67 -3.38 | -0.01 0.00 0.00 | 0.01 0.00", "Si8 | 3.38 0.67 2.00 | 0.00 0.00 0.01 | 0.01 0.00", "Si9 | 0.67 3.38 2.00 | 0.00 0.00 0.01 | 0.01 0.00", "Si10 | 2.00 -0.67 3.38 | 0.01 0.00 0.00 | 0.01 0.00", "Si11 | 0.67 -2.00 -3.38 | 0.00 -0.01 0.00 | 0.01 0.00", "Si12 | -3.38 -0.67 -2.00 | 0.00 0.00 -0.01 | 0.01 0.00"]}, "curves_in_HSE06": {"columns": "x | Q in u½Å | the cell's energy in eV above its own minimum, of S_Si–S_Si(+1) | of S_Si–S_Si(0). Brackets mark a point that the curve leaves out, as one charge's electrons are changing their state there or before it, and a dash one that wasn't obtained.", "points": ["-14.46 | -5.93 | 2.600 | –", "-10.54 | -4.32 | 1.396 | (1.558)", "-6.81 | -2.79 | 0.592 | (0.726)", "-3.25 | -1.33 | 0.137 | 0.220", "0.00 | 0.00 | 0.000 | 0.012", "0.50 | 0.21 | 0.003 | 0.003", "1.00 | 0.41 | 0.013 | 0.000", "4.35 | 1.79 | 0.254 | 0.143", "7.83 | 3.21 | 0.831 | 0.607", "11.31 | 4.64 | 1.750 | 1.405", "14.94 | 6.13 | 3.073 | 2.604"]}, "host_crystal": {"primitive_cell_Å": ["0.0000 2.7221 -2.7221", "-2.7221 -2.7221 0.0000", "0.0000 2.7221 2.7221"], "supercell_matrix": [[-3, -6, -3], [-3, 0, 3], [-3, 0, -3]], "nearest_image_Å": 16.3, "means_over_directions_in_HSE06": {"optical_permittivity": 11.22, "static_permittivity": 11.2}, "masses_of_one_band_and_valley_in_HSE06": {"electron": {"density_of_states": 0.32, "harmonic_mean": 0.26}, "hole": {"density_of_states": 0.57, "harmonic_mean": 0.22}}}, "notes_on_the_results": {"notes_with_values_in_HSE06_unless_they_name_another_method": ["In HSE06, DD-r²SCAN, HISS and r²SCAN the carrier's orbital reaches across much of the cell, so its values may depend on the cell's size."]}, "run_times": ["HSE06 relaxation and search for lower electronic states in our DFT code, 3 runs (216 atoms): 27 to 32 s each on one H100.", "HSE06 in our DFT code: both charges' relaxations, the points of both curves, and the searches for lower electronic states (216 atoms): 231 s on one H100.", "HSE06 relaxation of the perfect supercell, and band edges in the primitive cell, in our DFT code (216 atoms): 23 s on one H200.", "HSE06 electron–phonon couplings with the band edges in our DFT code (216 atoms): 243 s on one H100.", "DD-r²SCAN in our DFT code: both charges' relaxations, the points of both curves, and the searches for lower electronic states (216 atoms): 339 s on one H100.", "DD-r²SCAN relaxation of the perfect supercell, and band edges in the primitive cell, in our DFT code (216 atoms): 18 s on one H200.", "HISS in our DFT code: both charges' relaxations, the points of both curves, and the searches for lower electronic states (216 atoms): 249 s on one H100.", "HISS relaxation of the perfect supercell, and band edges in the primitive cell, in our DFT code (216 atoms): 29 s on one H100.", "r²SCAN in our DFT code: both charges' relaxations, the points of both curves, and the searches for lower electronic states (216 atoms): 1,944 s on 32 vCPUs (AMD EPYC 9755).", "r²SCAN relaxation of the perfect supercell, and band edges in the primitive cell, in our DFT code (216 atoms): 31 s on 32 vCPUs (AMD EPYC)."]}